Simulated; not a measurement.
{"formula": "MgHf2Zn6", "space_group": "P6/mmm", "property": "electric field gradients and quadrupole couplings", "method": {"name": "r²SCAN", "program": "dft", "known_error": "These runs use the DFT code's usual PAW data, as the ground state did."}, "notes": ["The gradients are for atoms at rest. Vzz is the tensor's principal value of largest size. A coupling is the size of eQVzz/h, for the isotope's tabulated quadrupole moment Q (Stone, IAEA, INDC(NDS)-0833, 2021).", "Spin–orbit coupling is left out, which can move the gradients at and beside Hf. In our tests it moved some heavy elements' by next to nothing, and Bi's in Bi₂Se₃ by over half.", "The gradients are those of the magnetic state, whose order, uneven filling of the orbitals or slight distortion can give a site a gradient or an asymmetry that the structure's symmetry forbids. Where it makes a site's atoms differ, the largest is given. An NQR line leaves out the hyperfine field of that order, which would split it."], "caution": "Some of these results are doubtful; see the notes after them.", "structure": {"cell": {"a": 7.464, "c": 3.08}, "sites": [["Mg", "1a", 0, 0, 0], ["Hf", "2c", "1/3", "2/3", 0], ["Zn", "6k", 0.3346, 0, 0.5]], "relaxed_in": "r²SCAN", "starting_structure": "a calculated one from the Alexandria database"}, "values": {"sites": {"Mg": {"Vzz_1e21_V_per_m2": -0.84, "asymmetry": 0.0, "isotope": "25Mg", "quadrupole_coupling_size_MHz": 4.06, "highest_NQR_line_MHz": 1.22}, "Hf": {"Vzz_1e21_V_per_m2": -24.0, "asymmetry": 0.0, "isotope": "177Hf", "quadrupole_coupling_size_MHz": 1955, "highest_NQR_line_MHz": 419}, "Zn": {"Vzz_1e21_V_per_m2": -6.67, "asymmetry": 0.47, "Vzz_axis": "at right angles to c", "isotope": "67Zn", "quadrupole_coupling_size_MHz": 19.7, "highest_NQR_line_MHz": 5.67}}}, "ground_state": {"method": "r²SCAN", "program": "dft", "energy_above_hull_meV_per_atom": 37, "magnetic_order": "antiferromagnetic", "kind_of_order_is_decided_in_this_method": false}, "notes_on_the_results": {"notes": ["At Mg and Hf, a coarser mesh of k-points may change the gradient by up to a quarter, or by 0.04 × 10²¹ V/m² where it is small.", "The remaining notes are on the crystal's structure and ground state.", "The magnetic order is undecided, since the lowest states are too close to rank with confidence. Only some starts reach its moments, and DFT often gives such a metal moments that the real one lacks, so this one's may not be real."]}, "run_times": {"this_property": ["r²SCAN single point with electric field gradients (9 atoms, 3,146 k-points, spin-polarised): 3.5 min on 16 vCPUs (Intel Xeon).", "r²SCAN single point with electric field gradients on a coarser k-mesh as a check (9 atoms, 1,701 k-points, spin-polarised): 3.6 min on 4 vCPUs (Intel Xeon).", "Together these used 70 vCPU-minutes."]}}